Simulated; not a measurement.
{"formula": "Li4MgNi3O8", "space_group": "P2/c", "property": "band gap", "method": {"name": "HSE06, without phonons or spin–orbit coupling", "program": "dft", "known_error": "In our tests on 44 magnetic insulators of 3d metals, HSE06 missed the measured gap, mostly an edge of absorption, by 0.7 eV on average, and was usually too wide."}, "notes": ["Whether the gap is direct is left open, since the calculated cell is nearly 8 copies of a smaller one, whose bands it folds together.", "HSE06 can hold up moments and open a false gap in a compound that is really a metal, as many with one d electron or a mixed valence are.", "The remaining notes are on the crystal's structure and ground state.", "r²SCAN+U can choose the wrong magnetic order, or give one to a crystal that really has none."], "values": {"band_gap_eV": 1.81, "gap_type": null, "least_direct_gap_eV": null, "sizes_of_the_largest_moments_within_atomic_spheres_μB": {"Ni": 0.89, "O": 0.17}}, "structure": {"cell": {"a": 5.729, "b": 5.708, "c": 9.941, "beta": 124.69}, "sites": [["Li", "2a", 0, 0, 0], ["Li", "2c", 0, 0.5, 0], ["Li", "2e", 0, 0.2431, 0.25], ["Li", "2e", 0, 0.7492, 0.25], ["Mg", "2f", 0.5, 0.2516, 0.25], ["Ni", "2b", 0.5, 0.5, 0], ["Ni", "2d", 0.5, 0, 0], ["Ni", "2f", 0.5, 0.7522, 0.25], ["O", "4g", 0.2546, 0.2267, 0.4947], ["O", "4g", 0.2822, 0.4846, 0.7651], ["O", "4g", 0.2824, 0.2481, 0.0021], ["O", "4g", 0.2859, 0.0123, 0.77]], "relaxed_in": "r²SCAN+U (U = 2.4 eV on Ni)", "starting_structure": "a calculated one from the Materials Project"}, "ground_state": {"method": "r²SCAN+U", "program": "dft", "energy_above_hull_meV_per_atom": 16, "band_gap_eV": 0.43, "magnetic_order": "ferromagnetic"}, "run_times": {"this_property": ["HSE06 single point with band energies (32 atoms, 24 k-points, bands at 7 k-points, spin-polarised): 99 s on 16 vCPUs (Intel Xeon)."]}}